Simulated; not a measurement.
{"step": "HI* → H* + I*", "covered_by": "dmbd*, 2 in the cell, or 1.3 a nm²", "abbreviations": {"dmbd": "2,3-dimethylbutadiene, C6H10"}, "face": "Ru(0001)", "about": "Part of a network of reactions for the thermal atomic layer deposition of Ru on itself. The slab was cut from the crystal at rev-vdW-DF2's lattice (a = 2.711, c = 4.276 Å), and is 6.4 Å thick, with its lowest 50% of atoms held. In rev-vdW-DF2's tests of this slab with Cl, CO and an adatom, a finer k-mesh than the energies' moved an energy of adsorption by up to 0.01 eV (0.5%), a wider cell (where the site was the same) by 0.01 eV (0.6%), and more held layers by 0.07 eV (3.3%), where the percentages are of those energies' mean size.", "method": "Plane-wave PAW DFT in our DFT code. rev-vdW-DF2 made the structures and vibrations, from starts that learned potentials proposed, and r²SCAN+rVV10, optB88-vdW and RPBE are single points on those structures. optB88-vdW is close kin to rev-vdW-DF2, so their agreement shows little. RPBE has no dispersion, so it binds large fragments too weakly, to the slab and to each other. A star marks what is adsorbed. Energies are electronic, with no zero-point energy unless they say so. PET-MAD ran with D3 dispersion. The slab is Ru100, with its lowest 50 atoms held, in a cell of 1.59 nm² by 25 Å, with a dipole correction. Its k-mesh is 2×2 shifted for structures and 3×3 shifted for energies, which are extrapolated from a Gaussian smearing of 0.2 eV. Each energy had a search for lower electronic states. rev-vdW-DF2's also tested for a magnet, and the other methods have spin only where it found one. In a bond or a structure the slab's atoms are marked (s) and the layer's (l), and z is from the slab's highest atom under the layer alone. Atoms count as bonded within 1.22 times the sum of their covalent radii plus 0.1 Å, and hollows of different stacking aren't told apart. Wavenumbers are with the slab held still, so by the reduced mass the stretch of a bond to one of its atoms is too low, by up to about half where that atom is much the lighter. The layer is held still too, so the stretch of a heavy atom's bond to one of its light atoms can be several times too low. The layer's copies are spectators, and whatever the equation names is added to them. Every structure has that same count, which stay whole on the slab but are arranged anew, and its energy is taken against the layer alone, as its own search arranged it, which needn't be the lowest way. What is added can squeeze the spectators into the rest of a small cell, which can cost more than on a wide face at this coverage. Only a metal atom that is added, bare or in a complex, may bond to spectators, and not if one of its ligands is their like. Any other bond to one counts as another species, and so as another step. Whether such a layer would form, or last at a process's temperature, isn't tested here. Each reactant and product is at its lowest found, in a cell of its own with the whole layer.", "the_layer_alone_in_rev-vdW-DF2": {"copies_by_their_bonds": {"C to 1 Ru (×2); C to 2 Ru; C to 3 Ru; H to 1 Ru (×2)": 1, "C to 1 Ru (×3); C to 3 Ru": 1}}, "search": "The learned potential PET-MAD began 18 scans and 40 guesses with the bonds half made, tried tops in 112 further arrangements of the spectators, and refined the lowest. DFT tried 2 of its lowest paths, and a lower one may exist. Moves between sites, of the spectators too, are taken to be faster than the step.", "known_errors": ["Against 15 barriers of small molecules on Ru, Rh, Ir and NiAl, derived from measurements (three are those of functionals that match molecular beams, one of them RPBE), the mean absolute error was 0.41 eV (46% of the mean size) in rev-vdW-DF2, 0.50 (55%) in r²SCAN+rVV10, 0.35 (39%) in optB88-vdW and 0.16 (18%) in RPBE. On average rev-vdW-DF2 put the 7 from the gas 0.56 eV (77%) too low, the 5 splittings on the surface 0.29 eV (31%) too low and the 3 recombinations 0.28 eV (22%) too high. In rev-vdW-DF2, 29 differences between them of over 0.2 eV (0.87 on average) were 58% off, and 86% had the right sign. So rev-vdW-DF2 missed our pass mark (0.2 eV and 25%, with differences under 50% off and 85% right in sign). RPBE met it. Trends between faces are barely tested. No measured case had a halogen, a precursor or a large ligand, or was on Mo or a silicide.", "That check is of clean faces. Among spectators only two values were checked, water's binding among O on Ru and CO's barrier to burning among O on Rh (with 0.44 of a layer, against the measured 0.5), and the mean absolute error was 0.18 eV (20% of the mean size) in rev-vdW-DF2, 0.33 (37%) in r²SCAN+rVV10, 0.18 (21%) in optB88-vdW and 0.27 (30%) in RPBE. These are too few for a pass.", "A lower arrangement may exist. A fragment that is no step's reactant has seldom had such a start.", "Of 161 random states and tops on covered faces, a search twice as long from another seed found one lower by over 0.1 eV for 29 (18%), by 1.12 eV at most, and only a higher one for 25. It found one for 1 of the 2 that had none.", "In 14 random cases with no spin in the narrower cells, VASP's r²SCAN+rVV10 gave the saddles' heights over their two ends within 0.008 eV of this program's on average (1.0% of their mean size), and 0.04 eV at worst."], "outcome": "The top is a saddle that was converged on DFT's forces, with a negative curvature along its mode. DFT relaxations from its two sides gave the structures before and after it. Those could stop at 0.05 eV/Å, so either may be a shelf and no true minimum.", "top_above_the_reactants_eV": {"covered": {"rev-vdW-DF2": 0.16, "r²SCAN+rVV10": 0.18, "optB88-vdW": 0.26, "RPBE": 0.23, "range": "0.10 eV, 48% of their mean size (0.10 eV without RPBE)"}}, "top_above_the_free_molecule_eV": {"covered": {"rev-vdW-DF2": -0.57, "r²SCAN+rVV10": -0.67, "optB88-vdW": -0.51, "RPBE": 0.25, "range": "0.92 eV, 184% of their mean size (0.16 eV without RPBE)", "signs": "differ, but only by RPBE's"}}, "top_above_the_products_eV": {"covered": {"rev-vdW-DF2": 2.49, "r²SCAN+rVV10": 2.71, "optB88-vdW": 2.39, "RPBE": 2.51, "range": "0.32 eV, 13% of their mean size (0.32 eV without RPBE)"}}, "reaction_energy_eV": {"covered": {"rev-vdW-DF2": -2.34, "r²SCAN+rVV10": -2.53, "optB88-vdW": -2.13, "RPBE": -2.28, "range": "0.40 eV, 17% of their mean size (0.40 eV without RPBE)", "signs": "agree"}, "clean": {"rev-vdW-DF2": -2.42, "r²SCAN+rVV10": -2.64, "optB88-vdW": -2.32, "RPBE": -2.24}}, "rates": {"about": "By transition-state theory, at kT/h over the highest in free energy of the top and the two sides, with no tunnelling, diffusion or count of equivalent paths. Where two fragments meet, a constant is per site, and is to be multiplied by both coverages. The adsorbate's atoms vibrate harmonically on a rigid slab, with imaginary modes and those under 50 cm⁻¹ raised to that, which understates the entropy of what is loosely bound. They leave out the layer's own vibrations and the entropy of its arrangements.", "°C": [200, 300, 400], "forward": {"rev-vdW-DF2_zero_point_change_to_the_top_eV": -0.03, "rev-vdW-DF2_prefactor_over_the_top_at_300_°C_per_s": "6.4e+12", "log10_rate_constant_per_s": {"rev-vdW-DF2": [11.5, 11.7, 11.9], "r²SCAN+rVV10": [11.3, 11.6, 11.8], "optB88-vdW": [10.4, 10.8, 11.1], "RPBE": [10.7, 11.1, 11.4], "range": [1.1, 0.9, 0.8], "range_without_RPBE": [1.1, 0.9, 0.8]}}, "backward": {"rev-vdW-DF2_zero_point_change_to_the_top_eV": -0.07, "rev-vdW-DF2_prefactor_over_the_top_at_300_°C_per_s": "2.2e+13", "log10_rate_constant_per_s": {"rev-vdW-DF2": [-12.5, -7.9, -4.7], "r²SCAN+rVV10": [-14.8, -9.8, -6.3], "optB88-vdW": [-11.4, -7.0, -3.9], "RPBE": [-12.7, -8.0, -4.8], "range": [3.4, 2.8, 2.4], "range_without_RPBE": [3.4, 2.8, 2.4]}}, "from_the_gas": {"about": "Of an ideal gas that is trapped at every collision, and then either leaves or takes this step, on 15 sites a nm². It assumes a free way to where the path begins, which may be a ready hole in the layer, so the real chance may be orders of magnitude lower.", "collisions_per_site_and_s_at_10_Pa": [7100.0, 6500.0, 6000.0], "log10_chance_per_collision_if_the_way_in_is_free": {"rev-vdW-DF2": [0.0, 0.0, 0.0], "r²SCAN+rVV10": [0.0, 0.0, 0.0], "optB88-vdW": [0.0, 0.0, 0.0], "RPBE": [-4.9, -4.4, -4.0], "range": [4.9, 4.4, 4.0], "range_without_RPBE": [0.0, 0.0, 0.0]}}}, "in_rev-vdW-DF2": {"apart": {"HI*": "I to 3 Ru", "H*": "H to 3 Ru", "I*": "I to 3 Ru"}, "along_the_path": {"before": {"eV_against_the_top_on_the_structures_mesh": -0.15, "parting_I1–H2_Å": 1.76, "bonded": "I to 3 Ru"}, "top": {"eV_against_the_top_on_the_structures_mesh": 0.0, "parting_I1–H2_Å": 1.79, "bonded": "I to 3 Ru"}, "after": {"eV_against_the_top_on_the_structures_mesh": -2.27, "parting_I1–H2_Å": 3.22, "bonded": "I to 3 Ru; H to 3 Ru"}}, "at_the_top": {"bonds_to_the_slab_Å": {"I1–Ru(s)": [2.69, 2.7, 3.13]}, "own_bonds_Å": {"I1–H2": 1.79}, "bader_charge_e": -0.01, "bader_charges_e": {"I1": 0.1, "H2": -0.11}, "work_function_eV": {"the_layer_alone": 4.05, "with_it": 3.91}, "wavenumbers_cm-1": "622i 38 64 108 387 1139", "to_the_nearest_spectators_Å": ["H2–H(l) 1.94", "I1–H(l) 3.97"]}}, "notes": ["Some of the clean face's values are from a cell of another width.", "The clean face's top is no saddle."], "doubts": ["The barrier to getting through the layer from the gas has no estimate here, and may be what limits this step.", "Some of these results are doubtful; see the notes after them."], "notes_on_the_results": {"doubts": ["In rev-vdW-DF2 2 of 3 starts of HI* on the clean face didn't stay as they were. The lowest of those became H* + I*, 2.30 eV below the given state, which may be short-lived."]}, "run_times": ["a search for a fragment's layers with the learned potential PET-MAD (212 atoms): 4,407 s on 16 vCPUs (AMD EPYC).", "anneals by molecular dynamics, and relaxations with a learned potential, and not DFT (132 atoms): 113 s on one shared H100.", "relaxations with a learned potential, and not DFT (132 atoms): 1 s on one shared H100.", "rev-vdW-DF2 relaxation of a slab in our DFT code, 4 runs (132 atoms): 158 to 423 s each on 16 vCPUs (AMD EPYC).", "a run of our DFT code that needed more memory (132 atoms): 815 s on 16 vCPUs (AMD EPYC).", "rev-vdW-DF2 single point on a slab in our DFT code, with a search for lower electronic states (132 atoms): 463 s on 32 vCPUs (AMD EPYC).", "a search for a fragment's poses with the learned potential PET-MAD (102 atoms): 327 s on 16 vCPUs (Intel Xeon).", "a search for a step's saddles with the learned potential PET-MAD, 2 runs (102 to 134 atoms): 1,459 to 1,933 s each on 16 vCPUs (AMD EPYC).", "a search for a fragment's poses among spectators with the learned potential PET-MAD (134 atoms): 475 s on 16 vCPUs (AMD EPYC).", "rev-vdW-DF2 search for a saddle and its ends in our DFT code, with the learned potential PET-MAD choosing the steps (134 atoms): 2,341 s on 16 vCPUs (Intel Xeon).", "r²SCAN+rVV10 single point on a slab in our DFT code, with a search for lower electronic states, 2 runs (132 to 134 atoms): 349 to 364 s each on 16 vCPUs (AMD EPYC).", "optB88-vdW single point on a slab in our DFT code, with a search for lower electronic states, 2 runs (132 to 134 atoms): 101 to 102 s each on 16 vCPUs (AMD EPYC).", "RPBE single point on a slab in our DFT code, with a search for lower electronic states, 2 runs (132 to 134 atoms): 103 to 136 s each on 16 vCPUs (AMD EPYC, Intel Xeon).", "rev-vdW-DF2 single point on a slab in our DFT code, with a search for lower electronic states, 2 runs (132 to 134 atoms): 83 to 822 s each on 16 vCPUs (AMD EPYC).", "rev-vdW-DF2 force constants of an adsorbate by finite differences in our DFT code (134 atoms): 418 s on 16 vCPUs (AMD EPYC)."]}